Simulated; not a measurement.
{"formula": "Sc4Ru3Pt", "space_group": "R-3m", "property": "orbital make-up of the electronic states", "method": {"name": "r²SCAN, with Löwdin's projections of the states", "program": "our DFT code", "known_error": "In our tests on 61 crystals, our DFT code and VASP agreed within 0.05 eV on a centre and 1 point on a share nine times in ten, but another choice of orbitals often changes a share by 10 to 60% of itself, and typically moves a centre by 0.1 eV, or by 0.3 for an early metal's d and 0.7 for a metal's p."}, "notes": ["Our DFT code projects the states on free atoms' orbitals, made orthogonal by Löwdin's method, and our own script averages over energy, so counts and shares are approximate.", "A shell's centre is the mean energy of the middle 80% of its filled states, over all its element's atoms, and its marks are the means around their 10% and 90% points. Its count includes its share of the bonds, so a formally empty shell has one too.", "Energies are from the Fermi level, and states are counted down to −12 eV, or −17 for Sc 3d. A shell may have gaps between its marks, so its centre is a mean and needn't be a level. Weight in a distant band can pull a mark far out, and the centre too.", "Densities of states are of both spins, and are converged to about 5%, except beside narrow peaks and in dips. Those at the Fermi level are averaged over about 0.1 eV, so beside a steep edge they take in its tail.", "The rest of the states lies in shells that aren't named, such as most elements' outer s, or in no orbital, as between the atoms. Most metals' empty p shells aren't projected on, so their neighbours' counts and shares take in part of that weight.", "The d shell of Sc is wide enough to take in part of the neighbours' states, so its weight in the filled states and at the Fermi level can be too high.", "These states are calculated without spin–orbit coupling, which would split Pt 5d."], "structure": {"cell": {"a": 4.541, "c": 22.181}, "sites": [["Sc", "6c", 0, 0, 0.1228], ["Sc", "6c", 0, 0, 0.3728], ["Ru", "3a", 0, 0, 0], ["Ru", "6c", 0, 0, 0.249], ["Pt", "3b", 0, 0, 0.5]], "relaxed_in": "r²SCAN", "starting_structure": "a calculated one from the Alexandria database"}, "values": {"filled_shells": {"Sc 3d": {"electrons_per_atom": 1.8, "centre_eV": -2.01, "lower_mark_eV": -4.0, "upper_mark_eV": -0.4}, "Ru 4d": {"electrons_per_atom": 7.6, "centre_eV": -1.72, "lower_mark_eV": -3.1, "upper_mark_eV": -0.7}, "Pt 5d": {"electrons_per_atom": 8.9, "centre_eV": -3.78, "lower_mark_eV": -4.3, "upper_mark_eV": -2.1}}, "states_at_the_fermi_level_per_eV_per_atom": 0.47, "mean_states_per_eV_per_atom_in_ranges_from_the_fermi_level": {"−1.5 to 0 eV": 1.23, "−0.3 to 0 eV": 0.53, "0 to 0.3 eV": 0.4, "0 to 1.5 eV": 0.33}, "shares_at_the_fermi_level_percent": {"Sc 3d": 43, "Ru 4d": 25, "Pt 5d": 3, "the rest": 29}, "states_at_the_fermi_level_per_eV_per_atom_of_its_element": {"Sc 3d": 0.4, "Ru 4d": 0.32, "Pt 5d": 0.1}}, "ground_state": {"method": "r²SCAN", "program": "our DFT code", "energy_above_hull_meV_per_atom": 0, "magnetic_order": "none"}, "notes_on_the_results": {"notes": ["Within 1.5 eV of the Fermi level the density of states, per eV and atom and averaged over about 0.1 eV, is highest (2.41) at the lower end of that range. Within 1.5 eV of the Fermi level it is lowest (0.13) at +0.75 eV."]}, "run_times": {"this_property": ["Our DFT code, r²SCAN single point with density of states (8 atoms, 9×9×9 k-mesh, 17×17×17 k-mesh for the density of states): 26 s on 16 vCPUs (AMD EPYC)."]}}